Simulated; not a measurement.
{"material": "amorphous SiO₂/largely crystalline HfO₂ with an oxide layer of 75% Be and 25% Th", "family": "dipole layers between amorphous silica and largely crystalline hafnia", "design": {"dopant": "Be", "codopant": "Th", "share": 25}, "added_cations_1e14_per_cm2": {"Be": 5.44, "Th": 1.81}, "method": "Learned potentials made this structure. NEP89 quenched the two films, and PET-MAD relaxed them, and then, with every mass set to 25 u, melted the middle of the stack at 5000 K, held it at 3200 K for 4.5 ps, cooled it to 1400 K in 9 ps and then to 100 K, and relaxed it. r²SCAN at 500 eV (PAW, Γ point, dipole correction) then relaxed it for up to 12 steps, towards 0.12 eV/Å. Atoms tagged 0 stayed where the potentials put them, and those tagged 2 moved as one body. The undoped stacks' and crystalline oxides' values were calculated beforehand in the DFT code, with the same PAW files. A threshold shift is the vacuum step of a blank, which is the same stack with a layer of HfO₂, less this stack's.", "check_against_measurements": "This method missed its check: for six elements, differences between mean shifts were 0.32 V off, where 0.25 was allowed and predicting no change gives 0.44. That supports a large change's direction, and not its size. The other quantities are unchecked. No measured shift was compared for Be. No measured shift was compared for Th.", "limits": "There is no silicon channel, gate metal or fixed charge, and the layer was put at the interface by hand. The potentials have no explicit long-range electrostatics. PET-MAD's energies favour large dipoles more than r²SCAN's do, so it probably exaggerates differences between layers. The slab's free faces can set its gap. The melt's height is fixed by an assumed volume for each oxide, which the added thickness mostly repeats.", "note": "This is one small glass. Its step scatters from glass to glass by 0.6 to 1.2 V, depending on the layer, so only the mean of many is a prediction. A state's shares are as the DFT code divides it among the atoms, and another division would give other shares.", "zero_of_the_shifts": "The blank only adds HfO₂ to HfO₂, which should shift nothing, yet its vacuum step lies 0.26 ± 0.05 V from that of the stack with no layer, for an unknown cause. So the zero of these shifts is unsure by about that much, and those from the blank were mostly more negative than the measured ones. This layer's mean shift is negative from the blank and positive from the stack with no layer, so the calculation doesn't show which way it moves a threshold.", "threshold_shift_of_all_cells_V": {"mean": -0.109, "standard_error": 0.065, "cells": 127, "mean_from_the_stack_with_no_layer": 0.157}, "r2SCAN": {"vacuum_step_hafnia_less_silica_eV": -1.366, "slab_gap_eV": 4.414, "highest_filled_state_shares": {"Si": 0.01, "O": 0.93, "Hf": 0.02, "Th": 0.03, "Be": 0.01}, "lowest_empty_state_shares": {"Si": 0.0, "O": 0.4, "Hf": 0.59, "Th": 0.0, "Be": 0.0}, "threshold_shift_V": 0.404, "largest_force_left_eV_per_angstrom": 0.116, "dopants": {"Be": {"effective_coordination_number": 3.12, "oxygen_bond_angstrom": 1.577, "share_of_its_oxygens_on_Si": 0.73, "share_of_its_oxygens_on_Hf": 0.27}, "Th": {"effective_coordination_number": 5.45, "oxygen_bond_angstrom": 2.351, "share_of_its_oxygens_on_Si": 0.45, "share_of_its_oxygens_on_Hf": 0.55}}, "Si_O_Si_bridges": 39, "oxygens_on_one_Si": 18, "O_O_bonds": 0}, "structure_from_the_learned_potentials": {"cell_angstrom": [10.5, 10.5, 28.0], "elements": "Si O Si O O Si Si O Si O O O O Si O Si O O O O Si O Si O O Si Si Si O O O O Si O O Si O O O Si O O O Si O Si O O O O O O O Si Si O O O O O O O Si Si Si O Si O O Si O O Hf Hf Hf Hf Hf O O O Hf Hf O Hf Hf O O O O O O Hf O O O O O O Hf Hf O Hf O O O O O O Hf O O O Hf O Hf O Hf Hf O O O O O Hf O Hf O O O O O Hf Hf O Hf Hf O O O O O O O O O Th O O Be O Be Be O Be Be O O O O Th O Be", "tags": "111100101001000000000101111000010101001010100010101100110001111111110011222122222111221121121212111112121112121222121121221212121221122121112122111111111111111111", "positions_angstrom": [[7.85, 5.114, 8.859], [5.616, 2.554, 14.275], [9.298, 10.22, 11.291], [7.444, 0.06, 16.912], [0.617, 8.298, 5.701], [5.634, 7.336, 8.382], [6.699, 1.632, 13.454], [6.863, 6.361, 8.831], [7.911, 1.153, 17.998], [8.092, 10.269, 7.778], [0.619, 5.64, 5.837], [4.96, 8.025, 9.636], [3.835, 1.949, 5.211], [0.667, 4.243, 6.667], [4.625, 6.351, 7.556], [8.202, 0.136, 6.183], [4.425, 3.103, 7.452], [7.179, 9.641, 5.371], [0.771, 4.534, 8.266], [8.822, 2.155, 8.412], [4.677, 1.736, 8.291], [6.466, 5.222, 12.386], [8.435, 2.931, 7.045], [1.424, 1.053, 9.612], [7.973, 0.939, 14.301], [1.686, 6.788, 11.81], [2.511, 1.855, 10.537], [1.352, 7.004, 6.297], [7.817, 1.752, 6.06], [5.42, 7.312, 5.21], [9.778, 3.491, 6.345], [2.453, 9.133, 9.73], [3.579, 0.453, 5.854], [7.231, 2.608, 12.261], [2.006, 3.444, 6.234], [3.678, 8.42, 10.493], [9.753, 10.49, 5.703], [1.272, 7.04, 7.931], [3.139, 7.042, 11.154], [5.799, 8.831, 5.776], [2.626, 1.102, 11.96], [2.869, 7.014, 5.749], [8.59, 9.348, 12.511], [7.788, 0.97, 8.826], [6.238, 1.427, 8.615], [0.658, 9.84, 6.199], [7.792, 4.294, 10.261], [2.009, 0.063, 5.644], [9.29, 5.935, 8.764], [0.725, 9.852, 7.808], [8.172, 0.434, 10.319], [4.272, 9.095, 14.158], [3.978, 0.544, 7.432], [3.627, 3.347, 6.057], [9.111, 5.337, 14.095], [10.363, 9.477, 10.274], [5.976, 8.555, 7.369], [4.214, 4.76, 5.458], [7.401, 4.099, 7.568], [1.135, 8.017, 12.614], [8.783, 6.931, 13.921], [3.934, 1.834, 9.724], [7.566, 4.176, 11.891], [0.408, 5.974, 8.871], [5.305, 9.296, 12.929], [1.786, 5.333, 12.585], [1.112, 10.002, 9.358], [8.972, 4.539, 12.672], [4.566, 9.791, 5.293], [4.319, 6.324, 5.953], [5.972, 0.263, 12.927], [0.877, 5.995, 10.475], [6.79, 4.505, 21.259], [9.378, 2.752, 22.357], [4.127, 9.754, 22.35], [2.368, 4.531, 17.304], [9.38, 9.752, 22.355], [8.231, 1.005, 22.783], [5.381, 6.253, 20.774], [2.659, 6.254, 20.97], [1.544, 4.505, 21.261], [7.512, 8.147, 17.114], [3.862, 4.434, 18.886], [10.304, 2.731, 18.686], [9.377, 6.251, 22.357], [5.421, 4.508, 22.734], [0.952, 7.943, 19.189], [1.228, 4.495, 19.102], [0.171, 8.007, 22.723], [2.685, 4.422, 15.067], [8.449, 2.587, 17.444], [1.544, 8.005, 21.253], [2.267, 7.85, 15.207], [8.229, 4.505, 22.785], [6.309, 7.973, 12.978], [0.17, 4.5, 22.731], [0.176, 5.418, 14.572], [6.631, 1.271, 19.019], [10.467, 6.183, 18.659], [2.415, 1.168, 17.067], [6.003, 3.653, 16.817], [6.793, 8.0, 21.255], [5.329, 8.712, 16.784], [2.657, 2.757, 20.973], [2.549, 0.944, 15.124], [10.154, 0.661, 12.324], [1.511, 9.873, 17.111], [0.132, 2.747, 20.775], [5.108, 2.851, 18.514], [7.911, 6.251, 20.963], [3.988, 7.851, 18.984], [5.378, 2.763, 20.774], [6.794, 1.005, 21.255], [2.656, 9.756, 20.962], [0.265, 9.759, 18.631], [5.42, 1.006, 22.722], [4.721, 4.017, 15.257], [4.972, 9.459, 18.669], [8.231, 7.998, 22.783], [9.25, 4.511, 18.735], [7.906, 2.756, 20.969], [2.98, 8.008, 22.78], [3.716, 2.928, 16.857], [4.127, 2.756, 22.36], [1.103, 6.095, 17.051], [1.541, 1.004, 21.256], [4.109, 0.818, 18.267], [2.98, 1.003, 22.781], [6.476, 6.337, 17.216], [0.129, 9.756, 20.77], [5.421, 8.005, 22.726], [4.171, 7.544, 15.553], [7.79, 4.684, 17.252], [2.98, 4.508, 22.79], [4.129, 6.255, 22.359], [5.019, 6.117, 18.65], [5.38, 9.75, 20.767], [6.726, 8.336, 19.033], [9.274, 0.803, 18.829], [6.478, 4.476, 19.115], [0.136, 6.25, 20.776], [9.44, 8.885, 17.437], [0.171, 1.0, 22.729], [7.903, 9.752, 20.973], [8.222, 4.671, 15.278], [1.972, 10.199, 13.488], [5.058, 6.015, 14.46], [7.747, 8.831, 15.134], [9.341, 0.031, 13.555], [4.26, 9.346, 11.672], [1.463, 4.539, 11.267], [7.727, 10.354, 15.402], [1.987, 3.347, 10.7], [7.906, 8.24, 13.544], [5.958, 6.373, 13.199], [10.382, 9.831, 14.553], [1.301, 1.103, 19.096], [1.081, 2.798, 17.123], [3.896, 5.92, 16.867], [0.08, 7.81, 15.502], [8.936, 6.543, 17.239], [1.595, 4.981, 14.144]]}, "structure_after_r2SCAN": {"cell_angstrom": [10.5, 10.5, 28.0], "elements": "Si O Si O O Si Si O Si O O O O Si O Si O O O O Si O Si O O Si Si Si O O O O Si O O Si O O O Si O O O Si O Si O O O O O O O Si Si O O O O O O O Si Si Si O Si O O Si O O Hf Hf Hf Hf Hf O O O Hf Hf O Hf Hf O O O O O O Hf O O O O O O Hf Hf O Hf O O O O O O Hf O O O Hf O Hf O Hf Hf O O O O O Hf O Hf O O O O O Hf Hf O Hf Hf O O O O O O O O O Th O O Be O Be Be O Be Be O O O O Th O Be", "tags": "111100101001000000000101111000010101001010100010101100110001111111110011222122222111221121121212111112121112121222121121221212121221122121112122111111111111111111", "positions_angstrom": [[7.865, 5.142, 8.802], [5.504, 2.759, 14.157], [9.292, 10.334, 11.263], [7.233, 0.406, 16.745], [0.617, 8.298, 5.701], [5.634, 7.336, 8.382], [6.608, 1.859, 13.342], [6.863, 6.361, 8.831], [7.691, 1.532, 17.807], [8.092, 10.269, 7.778], [0.619, 5.64, 5.837], [4.897, 7.966, 9.631], [3.835, 1.949, 5.211], [0.667, 4.243, 6.667], [4.625, 6.351, 7.556], [8.202, 0.136, 6.183], [4.425, 3.103, 7.452], [7.179, 9.641, 5.371], [0.771, 4.534, 8.266], [8.822, 2.155, 8.412], [4.677, 1.736, 8.291], [6.4, 5.43, 12.255], [8.435, 2.931, 7.045], [1.427, 1.12, 9.581], [7.904, 1.197, 14.18], [1.555, 6.911, 11.792], [2.497, 1.979, 10.48], [1.352, 7.004, 6.297], [7.817, 1.752, 6.06], [5.42, 7.312, 5.21], [9.778, 3.491, 6.345], [2.415, 9.164, 9.675], [3.579, 0.453, 5.854], [7.15, 2.813, 12.159], [2.006, 3.444, 6.234], [3.638, 8.485, 10.455], [9.753, 10.49, 5.703], [1.272, 7.04, 7.931], [3.06, 7.204, 11.265], [5.799, 8.831, 5.776], [2.61, 1.304, 11.933], [2.869, 7.014, 5.749], [8.564, 9.53, 12.496], [7.788, 0.97, 8.826], [6.238, 1.427, 8.615], [0.658, 9.84, 6.199], [7.827, 4.369, 10.211], [2.009, 0.063, 5.644], [9.285, 5.97, 8.651], [0.725, 9.852, 7.808], [8.121, 0.466, 10.317], [4.193, 9.368, 13.975], [3.978, 0.544, 7.432], [3.627, 3.347, 6.057], [8.974, 5.569, 13.998], [10.356, 9.573, 10.268], [5.976, 8.555, 7.369], [4.214, 4.76, 5.458], [7.401, 4.099, 7.568], [0.928, 8.102, 12.599], [8.656, 7.161, 13.819], [3.934, 1.883, 9.712], [7.506, 4.367, 11.809], [0.389, 5.989, 8.826], [5.254, 9.525, 12.77], [1.663, 5.43, 12.522], [1.102, 10.072, 9.341], [8.899, 4.745, 12.596], [4.566, 9.791, 5.293], [4.319, 6.324, 5.953], [5.931, 0.48, 12.788], [0.842, 6.088, 10.42], [6.53, 4.917, 21.07], [9.117, 3.164, 22.169], [3.866, 10.166, 22.161], [2.176, 4.912, 17.137], [9.119, 10.164, 22.166], [7.97, 1.417, 22.594], [5.12, 6.665, 20.586], [2.399, 6.666, 20.781], [1.283, 4.917, 21.072], [7.312, 8.493, 16.975], [3.639, 4.833, 18.722], [10.084, 3.112, 18.487], [9.116, 6.663, 22.168], [5.161, 4.92, 22.545], [0.724, 8.33, 19.012], [0.996, 4.892, 18.92], [-0.09, 8.419, 22.535], [2.531, 4.71, 14.962], [8.231, 2.964, 17.258], [1.283, 8.417, 21.065], [2.154, 8.242, 15.061], [7.969, 4.917, 22.596], [6.226, 8.181, 12.846], [-0.09, 4.912, 22.542], [0.026, 5.635, 14.504], [6.416, 1.679, 18.826], [10.247, 6.565, 18.485], [2.211, 1.553, 16.924], [5.796, 4.009, 16.652], [6.532, 8.412, 21.066], [5.12, 9.06, 16.613], [2.396, 3.169, 20.785], [2.473, 1.275, 15.016], [10.111, 0.855, 12.232], [1.353, 10.25, 16.993], [-0.128, 3.159, 20.586], [4.879, 3.233, 18.356], [7.651, 6.663, 20.775], [3.735, 8.243, 18.821], [5.117, 3.175, 20.585], [6.533, 1.417, 21.067], [2.396, 10.168, 20.773], [0.05, 10.138, 18.441], [5.159, 1.418, 22.534], [4.563, 4.252, 15.076], [4.724, 9.827, 18.477], [7.97, 8.41, 22.594], [9.028, 4.89, 18.571], [7.645, 3.168, 20.78], [2.72, 8.42, 22.592], [3.523, 3.284, 16.732], [3.867, 3.168, 22.171], [0.905, 6.492, 16.891], [1.28, 1.416, 21.067], [3.885, 1.198, 18.134], [2.72, 1.415, 22.592], [6.254, 6.708, 17.012], [-0.132, 10.168, 20.581], [5.16, 8.417, 22.538], [4.04, 7.835, 15.374], [7.573, 5.051, 17.099], [2.719, 4.92, 22.602], [3.868, 6.667, 22.171], [4.797, 6.521, 18.468], [5.119, 10.162, 20.578], [6.474, 8.694, 18.869], [9.053, 1.177, 18.631], [6.245, 4.887, 18.934], [-0.125, 6.662, 20.588], [9.246, 9.223, 17.27], [-0.09, 1.412, 22.54], [7.642, 10.164, 20.784], [8.024, 4.94, 15.14], [1.912, 10.429, 13.444], [4.907, 6.245, 14.294], [7.593, 9.114, 14.999], [9.279, 0.294, 13.484], [4.265, 9.545, 11.482], [1.447, 4.657, 11.182], [7.583, 10.637, 15.267], [1.973, 3.478, 10.579], [7.791, 8.466, 13.444], [5.85, 6.576, 13.059], [10.323, 10.146, 14.493], [1.059, 1.521, 18.923], [0.87, 3.19, 16.937], [3.671, 6.322, 16.721], [-0.071, 8.084, 15.327], [8.72, 6.893, 17.064], [1.411, 5.156, 14.051]]}, "run_times": ["melt and quench of 2 cells with the learned potential PET-MAD, 64 runs (162 atoms): 2,350 to 7,315 s each on 4 vCPUs (AMD EPYC, Intel Xeon).", "r²SCAN relaxation, 128 runs (162 atoms): 141 to 1,270 s each on 16 vCPUs (AMD EPYC, Intel Xeon).", "HSE06 single point, 4 runs (162 atoms): 645 to 1,052 s each on 16 vCPUs (AMD EPYC, Intel Xeon)."]}